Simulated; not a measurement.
{"formula": "PbCu2O2", "space_group": "C2/c", "property": "relaxed structure and ground state", "method": {"name": "r²SCAN+rVV10", "program": "dft", "spin_orbit_shift_from": {"band gap": "r²SCAN+rVV10+SOC", "formation energy": "r²SCAN+rVV10+SOC"}, "in_general": "The crystal is relaxed with density functional theory in a plane-wave PAW code, using r²SCAN+rVV10, with spin. That is r²SCAN, a meta-GGA functional, with the nonlocal rVV10 term for dispersion forces. DFT starts from a learned potential's guess (PET-MAD or PET-OMat) where that lies near the starting structure, and from the starting structure too where the guess goes far. A few collinear magnetic orders are tried wherever a moment survives, and the relaxation keeps the starting symmetry unless such an order lowers it. All this is at 0 K, for perfectly ordered crystals, without zero-point energy, spin–orbit coupling or a Hubbard U.", "caveats": ["r²SCAN binds monovalent Cu in oxides too weakly against divalent Cu and the metal, by about 0.1 eV for each Cu atom in our test against measurement. So it makes Cu₂O unstable against CuO and Cu, though the real one is stable."]}, "notes": ["r²SCAN binds monovalent Cu in oxides too weakly against divalent Cu and the metal, by about 0.1 eV for each Cu atom in our test against measurement. So it makes Cu₂O unstable against CuO and Cu, though the real one is stable."], "values": {"volume_Å3_per_atom": 14.63, "density_g_per_cm3": 8.31, "formation_energy_eV_per_atom": -0.81, "cohesive_energy_eV_per_atom": 4.22, "band_gap_eV": 0.76, "least_direct_gap_eV": 0.93, "formation_energy_with_spin_orbit_eV_per_atom": -0.761, "band_gap_with_spin_orbit_eV": 0.66, "magnetic_order": "none"}, "structure": {"cell": {"a": 8.066, "b": 8.228, "c": 6.022, "beta": 132.93}, "sites": [["Pb", "4e", 0, 0.382, 0.25], ["Cu", "4a", 0, 0, 0], ["Cu", "4c", 0.25, 0.25, 0], ["O", "8f", 0.1729, 0.1822, 0.2108]], "relaxed_in": "r²SCAN+rVV10", "starting_structure": "a measured one from the Crystallography Open Database", "before_relaxation": {"space_group": "C2/c", "cell": {"a": 8.222, "b": 8.289, "c": 6.015, "beta": 132.62}, "sites": [["Pb", "4e", 0, 0.3725, 0.25], ["Cu", "4a", 0, 0, 0], ["Cu", "4c", 0.25, 0.25, 0], ["O", "8f", 0.1708, 0.1833, 0.2101]]}}, "measured": ["Measured at an unlisted temperature: a = 8.222 Å, b = 8.289 Å, c = 6.015 Å and β = 132.62° (Szillat and Teske, Zeitschrift für anorganische und allgemeine Chemie 620, 1307, 1994; COD 1535315). The relaxed volume is 3.0% smaller. In the measured cell, the relaxed fractional coordinates put every atom within 0.08 Å of its measured place."], "notes_on_the_results": {"notes": ["Relaxed PbCu₂O₂: space group C2/c, 10 atoms in the primitive cell, 14.63 Å³ per atom, 8.31 g/cm³", "Neighbours: Pb has 4 O (2 at 2.27 and 2 at 2.47 Å) [PbO₄, all to one side, with angles of 78, 84, 87 and 155°]. Cu1 has 2 O at 1.84 Å (180° apart) and 2 Cu at 2.88 Å. Cu2 has 2 O at 1.84 Å (180° apart) and 6 Cu (2 at 2.88, 2 at 2.96 and 2 at 3.02 Å). O has 2 Cu at 1.84 Å (103° apart) and 2 Pb at 2.27 and 2.47 Å. The shortest Pb–Cu distance is 3.35 Å and Pb–Pb 3.58 Å.", "Formation energy: −0.810 eV per atom, from fcc Pb (space group Fm-3m), fcc Cu (space group Fm-3m) and O₂ molecules.", "Magnetism: no moments survive from a start with parallel spins.", "Band gap (r²SCAN+rVV10): 0.76 eV, indirect, from a point near k = (0.29, 0.31, −0.42) to the zone-boundary point k = (0, 1, 0). The least direct gap is 0.93 eV, at the zone-boundary point k = (0, 1, 0). Here k is in the reciprocal axes of the conventional cell.", "Band gap in r²SCAN+rVV10, with spin–orbit coupling: 0.66 eV, against 0.76 eV without it. With it the least direct gap is 0.84 eV.", "In r²SCAN+rVV10 the coupling raises the formation energy by 0.049 eV per atom, to −0.761."]}, "run_times": {"this_calculation": ["r²SCAN+rVV10 single point, 3 runs (10 atoms): from 4 s (72 k-points) to 15 s (252 k-points) on 4 vCPUs (Intel Xeon 6975P-C), summing to 25 s.", "r²SCAN+rVV10 relaxation (10 atoms, 60 k-points, 7 steps): 8 s on 4 vCPUs (Intel Xeon 6975P-C).", "r²SCAN+rVV10 single point with band energies, 3 runs (10 atoms, 150 k-points): from 7 s (bands at 30 k-points) to 18 s (bands at 258 k-points) on 4 vCPUs, summing to 34 s.", "r²SCAN+rVV10+SOC single point with band energies (10 atoms, 72 k-points, bands at 11 k-points): 17 s on 4 vCPUs (Intel Xeon 6975P-C).", "Together these used 5.6 vCPU-minutes."]}}